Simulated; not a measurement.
{"formula": "Mg6In2Al", "space_group": "C2/c", "property": "plasma frequency and Fermi velocity", "method": {"name": "r²SCAN", "program": "The DFT code and BoltzTraP2 26.3.1", "known_error": "In our tests on 28 metals, its plasma frequencies missed the measured ones by 13% in the median and were mostly too high, most of all in the magnets Fe and FeSn, at 1.7 and 2.6 times the measured."}, "notes": ["BoltzTraP2 interpolated the bands from 10305 irreducible k-points. The sums over the Fermi surface are at 300 K, without spin–orbit coupling. The plasma frequency is Drude's, unscreened. All electrons are taken to have one mean free path λ, which isn't calculated. Correlations that make electrons heavier are left out."], "caution": "Some of these results are doubtful; see the notes after them.", "values": {"plasma_frequency_eV": 6.22, "rms_fermi_velocity_1e5_m_per_s": 8.93, "resistivity_times_mean_free_path_1e-16_ohm_m2": 12.2, "lowest_plasma_frequency_eV": 5.95, "highest_plasma_frequency_eV": 6.45, "resistivity_times_mean_free_path_along_best_axis_1e-16_ohm_m2": 11.3, "resistivity_times_mean_free_path_along_worst_axis_1e-16_ohm_m2": 13.2}, "structure": {"cell": {"a": 14.194, "b": 10.656, "c": 5.376, "beta": 101.83}, "sites": [["Mg", "8f", 0.056, 0.1311, 0.023], ["Mg", "8f", 0.1067, 0.3802, 0.3093], ["Mg", "8f", 0.2179, 0.3742, 0.8631], ["In", "8f", 0.1677, 0.1246, 0.5791], ["Al", "4e", 0, 0.6224, 0.25]], "relaxed_in": "r²SCAN", "starting_structure": "a calculated one from the Alexandria database"}, "ground_state": {"method": "r²SCAN", "program": "dft", "energy_above_hull_meV_per_atom": 74, "magnetic_order": "none"}, "notes_on_the_results": {"notes": ["The plasma frequency is 6.45 eV at 22° from c, 6.24 along b and 5.95 at 12° from [101], with a root mean square of 6.22. On their own k-mesh, these sums have 0.41 states per eV and atom at the Fermi level.", "The resistivity times λ is 11.3 × 10⁻¹⁶ Ω m² at 24° from c, 12.1 along b and 13.2 at 14° from [101], with a harmonic mean of 12.2.", "These figures aren't quite converged: between the two densest k-meshes that were used, the lowest, the middle and the highest plasma frequency differ by 0.14, 0.11 and 0.34 eV, and their root mean square by 3%.", "The remaining notes are on the crystal's structure and ground state.", "Another structure of this formula, one from Alexandria in space group P-62m, lies 62 meV per atom below the crystal."]}, "run_times": {"this_property": ["r²SCAN single point with band energies, 18 runs (18 atoms, 112 k-points): from 12 s (bands at 63 k-points) to 2.9 min (bands at 1,717 k-points) on 16 vCPUs (Intel Xeon), summing to 26 min.", "BoltzTraP2, band interpolation and Boltzmann transport, 4 runs (18 atoms, 10 bands): from 7 s (63 irreducible k-points) to 20 s (1,208 irreducible k-points) on 4 vCPUs (AMD EPYC), summing to 48 s.", "BoltzTraP2, band interpolation and Boltzmann transport, 2 runs (18 atoms, 10 bands): 41 s (3,554 irreducible k-points) and 5.9 min (10,305 irreducible k-points) on 32 vCPUs (AMD EPYC).", "Together these used 10 vCPU-hours."]}}